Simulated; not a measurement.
{"material": "amorphous SiO₂/largely crystalline HfO₂ with an oxide layer of 75% In and 25% V", "family": "dipole layers between amorphous silica and largely crystalline hafnia", "design": {"dopant": "In", "codopant": "V", "share": 25}, "added_cations_1e14_per_cm2": {"In": 5.44, "V": 1.81}, "method": "Learned potentials made this structure. NEP89 quenched the two films, and PET-MAD relaxed them, and then, with every mass set to 25 u, melted the middle of the stack at 5000 K, held it at 3200 K for 4.5 ps, cooled it to 1400 K in 9 ps and then to 100 K, and relaxed it. r²SCAN at 500 eV (PAW, Γ point, dipole correction) then relaxed it for up to 12 steps, towards 0.12 eV/Å. Atoms tagged 0 stayed where the potentials put them, and those tagged 2 moved as one body. The undoped stacks' and crystalline oxides' values were calculated beforehand in the DFT code, with the same PAW files. A threshold shift is the vacuum step of a blank, which is the same stack with a layer of HfO₂, less this stack's.", "check_against_measurements": "This method missed its check: for six elements, differences between mean shifts were 0.32 V off, where 0.25 was allowed and predicting no change gives 0.44. That supports a large change's direction, and not its size. The other quantities are unchecked. No measured shift was compared for In. No measured shift was compared for V.", "limits": "There is no silicon channel, gate metal or fixed charge, and the layer was put at the interface by hand. The potentials have no explicit long-range electrostatics. PET-MAD's energies favour large dipoles more than r²SCAN's do, so it probably exaggerates differences between layers. The slab's free faces can set its gap. The melt's height is fixed by an assumed volume for each oxide, which the added thickness mostly repeats.", "note": "This is one small glass. Its step scatters from glass to glass by 0.6 to 1.2 V, depending on the layer, so only the mean of many is a prediction. A state's shares are as the DFT code divides it among the atoms, and another division would give other shares.", "zero_of_the_shifts": "The blank only adds HfO₂ to HfO₂, which should shift nothing, yet its vacuum step lies 0.26 ± 0.05 V from that of the stack with no layer, for an unknown cause. So the zero of these shifts is unsure by about that much, and those from the blank were mostly more negative than the measured ones. This layer's mean shift is negative from the blank and positive from the stack with no layer, so the calculation doesn't show which way it moves a threshold.", "threshold_shift_of_all_cells_V": {"mean": -0.093, "standard_error": 0.066, "cells": 123, "mean_from_the_stack_with_no_layer": 0.174}, "r2SCAN": {"vacuum_step_hafnia_less_silica_eV": -0.924, "slab_gap_eV": 2.533, "highest_filled_state_shares": {"O": 0.95, "Si": 0.0, "Hf": 0.05, "In": 0.0, "V": 0.0}, "lowest_empty_state_shares": {"O": 0.29, "Si": 0.0, "Hf": 0.04, "In": 0.0, "V": 0.67}, "threshold_shift_V": 0.128, "largest_force_left_eV_per_angstrom": 0.201, "dopants": {"In": {"effective_coordination_number": 4.66, "oxygen_bond_angstrom": 2.125, "share_of_its_oxygens_on_Si": 0.52, "share_of_its_oxygens_on_Hf": 0.48}, "V": {"effective_coordination_number": 3.95, "oxygen_bond_angstrom": 1.728, "share_of_its_oxygens_on_Si": 0.0, "share_of_its_oxygens_on_Hf": 0.62}}, "Si_O_Si_bridges": 42, "oxygens_on_one_Si": 13, "O_O_bonds": 0}, "structure_from_the_learned_potentials": {"cell_angstrom": [10.5, 10.5, 29.0], "elements": "O Si O O Si O O O Si O O O Si Si O O Si O O Si Si Si O O O O O O O Si Si O O Si O Si Si O Si O O O O O O O Si O O Si O Si O Si O Si O O O Si O O O Si O O Si Si O O O O O O Hf O O Hf O Hf O Hf O O Hf O O O O O O Hf O O Hf Hf O O Hf O Hf O O O O O O Hf Hf Hf O Hf O Hf Hf O Hf O O O O Hf O O O Hf Hf O O Hf O O O Hf O O Hf O O O Hf O O O O O O O O O O O O In In O In In O V O V In O In O", "tags": "1110100111100111100000000110110111001101000010001111101001101001000010112221222212112121221121211111221121111122211211221122122112221211122212211111111111111111111111", "positions_angstrom": [[2.728, 1.07, 12.461], [0.39, 10.176, 11.124], [5.97, 6.19, 9.106], [5.727, 4.44, 7.286], [2.202, 4.736, 16.646], [9.86, 3.636, 5.886], [4.069, 10.345, 7.625], [7.616, 8.029, 10.468], [3.069, 2.031, 11.282], [7.093, 4.017, 9.759], [1.456, 5.144, 15.18], [3.89, 1.062, 5.282], [5.192, 7.603, 6.07], [5.821, 1.558, 10.909], [0.81, 4.636, 9.696], [3.289, 5.612, 8.98], [1.683, 5.876, 9.117], [2.062, 2.992, 5.635], [9.553, 6.292, 6.044], [6.739, 4.906, 8.444], [4.602, 10.347, 6.08], [10.162, 10.208, 6.512], [0.714, 2.523, 7.822], [4.682, 3.587, 5.198], [3.867, 2.398, 7.541], [6.57, 10.35, 14.062], [4.638, 2.569, 11.419], [0.279, 1.008, 5.715], [8.902, 2.271, 9.069], [8.579, 8.707, 9.366], [3.622, 2.554, 5.921], [1.46, 7.036, 10.211], [5.619, 0.099, 11.584], [7.567, 7.636, 12.05], [6.201, 0.14, 6.247], [4.479, 6.776, 8.914], [2.605, 7.871, 10.987], [0.481, 1.13, 10.292], [4.22, 1.172, 8.567], [3.111, 1.346, 9.774], [7.399, 4.626, 5.31], [4.439, 8.884, 5.372], [8.222, 4.952, 7.757], [5.248, 6.187, 5.276], [5.661, 1.331, 9.295], [1.017, 6.368, 7.752], [5.783, 4.693, 5.693], [9.318, 7.638, 8.38], [1.834, 9.324, 11.17], [0.554, 4.1, 11.199], [4.166, 9.46, 13.599], [5.604, 9.709, 12.909], [0.094, 10.367, 12.734], [8.778, 4.847, 6.21], [8.668, 8.362, 12.987], [7.301, 9.563, 6.75], [8.658, 9.953, 5.971], [2.019, 3.355, 11.519], [2.958, 7.109, 12.373], [10.303, 7.266, 7.136], [7.339, 2.023, 11.267], [10.142, 0.188, 8.066], [4.367, 7.405, 7.441], [8.232, 3.02, 10.337], [7.586, 9.566, 8.352], [0.325, 8.695, 6.482], [10.347, 1.604, 8.834], [0.586, 2.57, 6.207], [9.525, 3.524, 11.214], [6.732, 8.081, 6.347], [9.701, 9.418, 10.324], [3.967, 7.877, 10.037], [8.787, 9.453, 21.788], [5.287, 6.731, 21.987], [1.788, 8.205, 23.372], [7.816, 8.248, 18.296], [3.529, 1.809, 23.796], [0.034, 0.368, 22.266], [5.28, 4.201, 21.79], [0.034, 5.617, 22.273], [8.695, 0.929, 18.132], [5.29, 8.204, 23.377], [8.725, 6.002, 17.902], [2.156, 8.155, 14.758], [7.035, 0.367, 22.274], [2.556, 8.097, 18.608], [7.033, 1.806, 23.802], [9.594, 6.804, 15.291], [0.037, 9.5, 23.74], [1.785, 6.73, 21.985], [5.292, 8.28, 19.367], [10.143, 4.597, 18.325], [1.784, 1.481, 21.98], [8.03, 9.226, 15.996], [8.781, 2.953, 23.377], [1.626, 2.267, 19.66], [1.533, 3.483, 17.742], [3.57, 2.819, 19.626], [5.924, 10.097, 16.09], [10.197, 5.745, 20.051], [1.782, 2.952, 23.374], [7.04, 9.5, 23.75], [0.323, 0.622, 20.22], [4.297, 5.467, 14.174], [3.537, 7.06, 23.796], [6.083, 8.166, 12.595], [6.908, 3.001, 19.531], [8.621, 6.982, 19.749], [9.215, 9.599, 17.79], [2.706, 1.611, 16.589], [0.034, 1.806, 23.798], [3.535, 5.617, 22.271], [8.786, 6.731, 21.986], [7.861, 7.13, 16.425], [5.178, 4.003, 19.686], [8.784, 1.484, 21.984], [0.944, 7.292, 16.062], [7.795, 6.059, 12.232], [3.539, 9.503, 23.748], [0.038, 7.058, 23.801], [3.783, 5.641, 20.081], [4.09, 6.8, 18.545], [5.292, 9.451, 21.791], [5.285, 1.48, 21.988], [1.932, 0.742, 18.319], [8.788, 8.204, 23.374], [7.034, 5.616, 22.275], [5.657, 10.484, 18.102], [3.68, 10.424, 20.122], [3.534, 0.367, 22.27], [7.025, 4.249, 23.751], [1.791, 9.452, 21.787], [1.0, 5.792, 17.461], [5.281, 2.955, 23.376], [6.968, 0.264, 20.224], [10.201, 3.021, 19.626], [1.597, 9.498, 19.581], [8.776, 4.203, 21.793], [7.039, 7.057, 23.802], [1.782, 4.202, 21.791], [8.439, 1.885, 19.778], [0.027, 4.249, 23.747], [3.53, 4.252, 23.748], [3.355, 3.557, 16.15], [8.818, 1.223, 15.249], [0.51, 5.164, 12.454], [4.289, 0.67, 15.983], [5.366, 8.239, 16.089], [6.591, 2.874, 15.846], [8.724, 3.738, 14.254], [10.248, 8.661, 19.324], [9.129, 3.471, 16.964], [6.81, 5.895, 15.459], [5.275, 4.563, 15.905], [2.436, 5.261, 13.32], [1.561, 0.948, 15.269], [4.214, 7.51, 14.415], [8.796, 10.085, 14.041], [3.26, 6.056, 16.788], [5.364, 9.935, 19.68], [7.078, 5.872, 20.214], [8.296, 2.823, 15.601], [9.187, 5.599, 13.603], [0.212, 8.989, 16.657], [2.089, 10.159, 13.768], [5.308, 5.101, 18.003]]}, "structure_after_r2SCAN": {"cell_angstrom": [10.5, 10.5, 29.0], "elements": "O Si O O Si O O O Si O O O Si Si O O Si O O Si Si Si O O O O O O O Si Si O O Si O Si Si O Si O O O O O O O Si O O Si O Si O Si O Si O O O Si O O O Si O O Si Si O O O O O O Hf O O Hf O Hf O Hf O O Hf O O O O O O Hf O O Hf Hf O O Hf O Hf O O O O O O Hf Hf Hf O Hf O Hf Hf O Hf O O O O Hf O O O Hf Hf O O Hf O O O Hf O O Hf O O O Hf O O O O O O O O O O O O In In O In In O V O V In O In O", "tags": "1110100111100111100000000110110111001101000010001111101001101001000010112221222212112121221121211111221121111122211211221122122112221211122212211111111111111111111111", "positions_angstrom": [[2.834, 1.006, 12.378], [0.412, 10.182, 11.061], [5.973, 6.191, 9.101], [5.727, 4.44, 7.286], [2.204, 4.915, 16.277], [9.86, 3.636, 5.886], [4.069, 10.345, 7.625], [7.635, 8.004, 10.43], [3.103, 2.038, 11.248], [7.09, 4.002, 9.749], [1.441, 4.942, 14.824], [3.89, 1.062, 5.282], [5.192, 7.603, 6.07], [5.833, 1.539, 10.862], [0.866, 4.57, 9.625], [3.307, 5.599, 8.964], [1.7, 5.851, 9.095], [2.062, 2.992, 5.635], [9.553, 6.292, 6.044], [6.739, 4.906, 8.444], [4.602, 10.347, 6.08], [10.162, 10.208, 6.512], [0.714, 2.523, 7.822], [4.682, 3.587, 5.198], [3.867, 2.398, 7.541], [6.717, 10.43, 13.8], [4.669, 2.568, 11.389], [0.279, 1.008, 5.715], [8.886, 2.245, 9.043], [8.584, 8.712, 9.352], [3.622, 2.554, 5.921], [1.474, 6.997, 10.197], [5.566, 0.043, 11.437], [7.622, 7.564, 11.994], [6.201, 0.14, 6.247], [4.479, 6.776, 8.914], [2.588, 7.899, 10.938], [0.498, 1.155, 10.277], [4.22, 1.172, 8.567], [3.112, 1.357, 9.751], [7.399, 4.626, 5.31], [4.439, 8.884, 5.372], [8.222, 4.952, 7.757], [5.248, 6.187, 5.276], [5.674, 1.365, 9.245], [1.017, 6.368, 7.752], [5.783, 4.693, 5.693], [9.318, 7.638, 8.38], [1.838, 9.353, 10.992], [0.553, 4.102, 11.138], [4.406, 9.521, 13.739], [5.708, 9.678, 12.771], [0.152, 10.363, 12.669], [8.778, 4.847, 6.21], [8.732, 8.288, 12.945], [7.301, 9.563, 6.75], [8.658, 9.953, 5.971], [2.041, 3.35, 11.526], [2.899, 7.218, 12.373], [10.303, 7.266, 7.136], [7.349, 1.985, 11.235], [10.142, 0.188, 8.066], [4.367, 7.405, 7.441], [8.233, 3.003, 10.317], [7.586, 9.566, 8.352], [0.325, 8.695, 6.482], [10.347, 1.604, 8.834], [0.586, 2.57, 6.207], [9.551, 3.488, 11.156], [6.732, 8.081, 6.347], [9.68, 9.454, 10.307], [3.97, 7.869, 10.027], [8.789, 9.623, 21.37], [5.289, 6.9, 21.569], [1.79, 8.374, 22.955], [7.818, 8.383, 18.049], [3.531, 1.978, 23.379], [0.036, 0.538, 21.849], [5.282, 4.371, 21.372], [0.036, 5.787, 21.856], [8.665, 1.149, 17.826], [5.291, 8.373, 22.959], [8.723, 6.079, 17.637], [2.179, 8.45, 14.694], [7.037, 0.536, 21.856], [2.427, 8.378, 17.86], [7.035, 1.976, 23.384], [9.771, 7.061, 15.279], [0.039, 9.669, 23.322], [1.787, 6.9, 21.567], [5.249, 8.485, 18.993], [10.205, 4.742, 18.002], [1.786, 1.65, 21.563], [7.901, 9.341, 15.785], [8.783, 3.123, 22.96], [1.699, 2.51, 19.342], [1.569, 3.646, 17.429], [3.622, 3.124, 19.223], [5.717, 10.11, 15.683], [10.266, 5.919, 19.702], [1.784, 3.122, 22.956], [7.042, 9.67, 23.332], [0.33, 0.734, 19.802], [4.408, 5.491, 13.818], [3.539, 7.23, 23.379], [6.14, 8.129, 12.502], [6.896, 3.269, 19.098], [8.635, 7.113, 19.398], [9.125, 9.83, 17.48], [2.746, 1.922, 16.345], [0.036, 1.975, 23.38], [3.537, 5.787, 21.854], [8.788, 6.9, 21.568], [7.955, 7.247, 16.183], [5.222, 4.366, 19.241], [8.786, 1.653, 21.566], [1.148, 7.799, 16.222], [7.93, 6.007, 12.16], [3.541, 9.672, 23.33], [0.04, 7.227, 23.383], [3.839, 5.985, 19.558], [4.171, 7.1, 17.929], [5.294, 9.62, 21.374], [5.287, 1.649, 21.57], [1.991, 0.983, 18.008], [8.79, 8.374, 22.956], [7.036, 5.785, 21.857], [5.662, 10.626, 17.684], [3.669, 10.606, 19.712], [3.536, 0.536, 21.853], [7.027, 4.418, 23.333], [1.793, 9.621, 21.369], [1.038, 5.93, 17.113], [5.283, 3.124, 22.958], [6.945, 0.479, 19.809], [10.258, 3.192, 19.33], [1.604, 9.746, 19.173], [8.778, 4.372, 21.375], [7.041, 7.226, 23.384], [1.784, 4.371, 21.373], [8.419, 2.171, 19.41], [0.029, 4.418, 23.329], [3.532, 4.421, 23.33], [3.506, 3.826, 15.983], [8.944, 1.335, 14.985], [0.555, 5.265, 12.266], [4.254, 0.885, 15.689], [5.138, 8.25, 16.113], [6.698, 2.984, 15.446], [8.95, 3.908, 14.088], [10.322, 8.771, 18.848], [9.118, 3.564, 16.778], [6.93, 6.102, 15.088], [5.464, 4.653, 15.471], [2.509, 5.164, 13.09], [1.551, 1.388, 15.019], [4.095, 7.487, 14.315], [8.894, 10.083, 13.937], [3.151, 6.366, 16.237], [5.367, 10.138, 19.276], [7.037, 6.016, 19.811], [8.424, 2.921, 15.33], [9.404, 5.843, 13.574], [0.136, 9.501, 16.257], [2.084, 10.341, 13.81], [5.36, 5.456, 17.497]]}, "run_times": ["melt and quench of 2 cells with the learned potential PET-MAD, 64 runs (166 atoms): 2,128 to 5,548 s each on 4 vCPUs (AMD EPYC, Intel Xeon).", "r²SCAN relaxation, 127 runs (166 atoms): 118 to 1,987 s each on 16 vCPUs (AMD EPYC, Intel Xeon).", "HSE06 single point, 4 runs (166 atoms): 522 to 996 s each on 16 vCPUs (AMD EPYC, Intel Xeon)."]}